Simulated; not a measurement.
{"formula": "KAl2VO6", "space_group": "C2/c", "property": "effective masses", "method": {"name": "r²SCAN without spin–orbit coupling or phonons, as the bare bands' conductivity masses, averaged over each edge's carriers at 300 K", "program": "The DFT code and BoltzTraP2 26.3.1"}, "notes": ["A carrier's mass is the harmonic mean over directions.", "The distance to the next band is the least at one k-point, among the states within 0.1 eV of the edge.", "A density-of-states mass gives the effective density of states at 300 K, and can lie under the conductivity mass where a band isn't parabolic.", "Coordinates of k are in the reciprocal axes of the conventional cell.", "The remaining notes are on the crystal's structure and ground state.", "In a chromate or an alkali metal's vanadate, the gap in r²SCAN can be too wide, as four were by 15 to 23% in our tests."], "caution": "Some of these results are doubtful; see the notes after them.", "structure": {"cell": {"a": 8.626, "b": 11.386, "c": 5.99, "beta": 112.55}, "sites": [["K", "4e", 0, 0.1012, 0.25], ["Al", "8f", 0.1219, 0.4284, 0.1517], ["V", "4e", 0, 0.7982, 0.25], ["O", "8f", 0.0732, 0.2826, 0.0085], ["O", "8f", 0.1195, 0.4569, 0.4472], ["O", "8f", 0.1502, 0.1075, 0.7344]], "relaxed_in": "r²SCAN", "starting_structure": "a calculated one from the Alexandria database"}, "values": {"electron_mass_mₑ": 13, "electron_masses_by_direction_mₑ": {"at 20° from the normal to the bc plane": 6.9, "along b": 22, "at 20° from c": 25}, "electron_density_of_states_mass_mₑ": 8.8, "effective_density_of_conduction_states_at_300_K_per_cm3": 6.6e+20, "conduction_bottom_at": "zone-boundary point k = (0, 1, 0)", "distance_to_the_next_conduction_band_eV": 0.0, "hole_mass_mₑ": 13, "hole_masses_by_direction_mₑ": {"at 2° from the normal to the ab plane": 8.2, "at 2° from a": 12, "along b": 33}, "hole_density_of_states_mass_mₑ": 13, "effective_density_of_valence_states_at_300_K_per_cm3": 1.2e+21, "valence_top_at": "near k = (0.35, 0.02, −0.27)", "distance_to_the_next_valence_band_eV": 0.02}, "ground_state": {"method": "r²SCAN", "program": "dft", "energy_above_hull_meV_per_atom": 60, "magnetic_order": "none"}, "notes_on_the_results": {"on_the_method": {"known_error": "We have no test on bands as narrow as its electrons' and holes', whose masses depend strongly on the functional, and whose real carriers often hop as small polarons."}}, "run_times": {"this_property": ["r²SCAN single point with band energies, 5 runs (20 atoms, 36 k-points): from 7 s (bands at 288 k-points) to 20 s (bands at 177 k-points) on 16 vCPUs, summing to 67 s.", "r²SCAN single point with band energies (20 atoms, 36 k-points, bands at 1 k-point): 12 s on 4 vCPUs (Intel Xeon).", "BoltzTraP2, band interpolation and Boltzmann transport (20 atoms, 8 bands, 488 irreducible k-points): 6 s on 4 vCPUs (AMD EPYC).", "Together these used 19 vCPU-minutes."]}}